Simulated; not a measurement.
{"formula": "Ti4C3N", "space_group": "R-3m", "property": "plasma frequency and Fermi velocity", "method": {"name": "r²SCAN", "program": "The DFT code and BoltzTraP2 26.3.1", "known_error": "In our tests on 28 metals, its plasma frequencies missed the measured ones by 13% in the median and were mostly too high, most of all in the magnets Fe and FeSn, at 1.7 and 2.6 times the measured."}, "notes": ["BoltzTraP2 interpolated the bands from 299 irreducible k-points. The sums over the Fermi surface are at 300 K, without spin–orbit coupling. The plasma frequency is Drude's, unscreened. All electrons are taken to have one mean free path λ, which isn't calculated. Correlations that make electrons heavier are left out."], "structure": {"cell": {"a": 3.044, "c": 29.805}, "sites": [["Ti", "6c", 0, 0, 0.1241], ["Ti", "6c", 0, 0, 0.3746], ["C", "3a", 0, 0, 0], ["C", "6c", 0, 0, 0.2487], ["N", "3b", 0, 0, 0.5]], "relaxed_in": "r²SCAN", "starting_structure": "a calculated one from the Materials Project"}, "values": {"plasma_frequency_eV": 4.48, "rms_fermi_velocity_1e5_m_per_s": 6.71, "resistivity_times_mean_free_path_1e-16_ohm_m2": 17.0, "lowest_plasma_frequency_eV": 3.55, "highest_plasma_frequency_eV": 4.88, "resistivity_times_mean_free_path_along_best_axis_1e-16_ohm_m2": 14.4, "resistivity_times_mean_free_path_along_worst_axis_1e-16_ohm_m2": 26.8}, "ground_state": {"method": "r²SCAN", "program": "dft", "energy_above_hull_meV_per_atom": 6, "magnetic_order": "none"}, "notes_on_the_results": {"notes": ["The plasma frequency is 4.88 eV in the ab plane and 3.55 along c, with a root mean square of 4.48.", "The resistivity times λ is 14.4 × 10⁻¹⁶ Ω m² in the ab plane and 26.8 along c, with a harmonic mean of 17.0."]}, "run_times": {"this_property": ["r²SCAN single point with band energies (8 atoms, 675 k-points, bands at 111 k-points): 11 s on 4 vCPUs (AMD EPYC).", "r²SCAN single point with band energies, 2 runs (8 atoms, 675 k-points): 7 s (bands at 299 k-points) and 7 s (bands at 320 k-points) on 16 vCPUs (AMD EPYC).", "BoltzTraP2, band interpolation and Boltzmann transport, 2 runs (8 atoms, 6 bands): 6 s (299 irreducible k-points) and 7 s (111 irreducible k-points) on 4 vCPUs (AMD EPYC).", "Together these used 5.3 vCPU-minutes."]}}